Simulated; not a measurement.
{"material": "amorphous Ta₅₄Lu₃₅Al₁₁ oxide", "family": "amorphous high-κ oxides", "design": {"base": "Ta", "second": "Lu", "second_percent": 35, "third": "Al", "third_percent": 11, "fourth": null, "fourth_percent": 0, "nitrogen": 0}, "nominal_atomic_percent": {"Al": 3.62, "Lu": 11.51, "O": 67.11, "Ta": 17.76}, "method": "One cell of this glass, which learned potentials quenched from the melt and DFT then relaxed. One cell's values scatter about the glass's. Springs kept the hot anions from pairing. So fast a quench leaves more disorder than a real glass has, and the composition may really crystallise or unmix. VASP then calculated the cells in r²SCAN+rVV10 at one k-point, without spin. A learned potential proposes how the ions follow a strain or a field, and directions in which it slides are pinned. That can leave one cell's modulus a fifth too high. The moduli are Voigt's averages, an upper bound. Neighbours are counted within 1.32 times the cation's usual distance to its three nearest anions, and their means are over the cations. The mean bond length averages each kind of bond's median. The formation energy is from the elements' crystals and molecules, with no correction. The electrons' responses are plain r²SCAN's. The spectrum is of independent electrons on a finer mesh, with the empty bands raised by HSE06's shift. Tauc's line is fitted where α is 30,000 to 200,000 per cm, and no gap is given where it ends well below the cells' lowest transitions. The index is at 633 nm, from ε∞ in a finite field, with that spectrum's dispersion.", "check_against_measurements": {"summary": "Against measurements on dense films and bulk glasses of oxides and oxynitrides, this method's mean error, and its root-mean-square error in a change, were: density 1% low and 5% (45 cases); Young's modulus 18% low and 21% (29 cases); index 1% high and 3% (34 cases); dielectric constant κ 3% low and 37% (76 cases); Tauc gap 13% low and 23% (31 cases, and 1 with no value). Over amorphous materials of all sorts, they were 1% high and 2% for 50 bond lengths, and 1% high and 13% for 53 coordination numbers. No formation energy or thermal conductivity was compared.", "properties": {"density": {"bar": "met", "least_change_taken_as_resolved": "12%"}, "Young's modulus": {"bar": "missed, with an error in a change of 21% (23% among films), against a bar of 11% and 64% for predicting no change", "least_change_taken_as_resolved": "26%"}, "refractive index": {"bar": "missed, with an error in a change of 4.1% among films, against a bar of 3.5% and 19% for predicting no change", "least_change_taken_as_resolved": "7%"}, "dielectric constant κ": {"bar": "missed, with an error in a change of 37% (45% among films), against a bar of 15% and 90% for predicting no change", "least_change_taken_as_resolved": "57%"}, "Tauc gap": {"bar": "missed, with an error in a change of 23%, against a bar of 9% and 39% for predicting no change", "least_change_taken_as_resolved": "26%"}, "mean bond length": {"bar": "missed, with an error in a change of 2.7% among films, against a bar of 2% and 22% for predicting no change", "least_change_taken_as_resolved": "4%"}, "mean coordination number": {"bar": "missed, with an error in a change of 13% (15% among films), against a bar of 10% and 69% for predicting no change", "least_change_taken_as_resolved": "17%"}}}, "atoms_in_the_cell": {"Al": 3, "Lu": 11, "O": 66, "Ta": 18}, "density_g_per_cm3": 7.925, "youngs_modulus_gpa": 113.427, "mean_coordination": 5.938, "mean_bond_length_angstrom": 2.071, "formation_energy_ev_per_atom": -3.29, "static_dielectric_constant": 15.105, "refractive_index": 2.027, "tauc_gap_ev": 4.842, "bulk_modulus_gpa": 80.451, "shear_modulus_gpa": 44.832, "electronic_dielectric_constant": 3.968, "hse06_gap_between_levels_at_gamma_ev": 4.624, "failures": [], "structure_from_the_learned_potential": {"cubic_cell_side_angstrom": 11.065, "positions_angstrom": {"Al": [[2.189, 1.252, 9.811], [9.033, 0.966, 3.082], [6.445, 10.4, 2.807]], "Lu": [[1.486, 4.09, 9.492], [10.158, 2.652, 0.083], [9.985, 6.191, 0.331], [0.441, 1.832, 4.096], [4.822, 4.254, 10.304], [4.326, 1.966, 7.531], [4.289, 9.674, 5.862], [7.322, 2.132, 5.147], [7.901, 8.517, 10.089], [4.924, 5.228, 6.443], [10.037, 3.547, 6.885]], "O": [[6.119, 8.646, 0.324], [8.857, 4.338, 0.799], [7.35, 10.586, 9.482], [10.572, 5.776, 2.601], [8.679, 7.145, 4.441], [2.2, 0.647, 3.309], [4.927, 6.375, 0.218], [7.907, 3.406, 6.895], [3.315, 9.037, 7.645], [1.457, 9.444, 1.617], [8.619, 9.0, 7.917], [6.941, 2.953, 2.986], [2.912, 6.259, 6.25], [7.957, 2.064, 10.444], [4.561, 11.013, 10.076], [3.974, 5.307, 4.123], [2.572, 5.098, 1.58], [6.654, 9.266, 5.796], [6.674, 6.464, 6.243], [3.187, 3.592, 6.326], [0.005, 10.18, 7.712], [1.663, 10.771, 10.421], [0.951, 8.198, 9.065], [10.114, 9.212, 10.792], [10.986, 8.414, 3.717], [5.21, 1.584, 5.514], [0.698, 2.152, 9.895], [6.539, 0.013, 1.185], [7.921, 0.624, 6.714], [9.587, 7.045, 9.317], [0.9, 4.546, 7.496], [6.097, 4.055, 5.058], [10.692, 5.01, 5.382], [0.319, 2.804, 2.06], [6.288, 6.259, 3.36], [6.069, 4.708, 1.485], [4.751, 7.744, 4.982], [2.976, 5.526, 9.99], [1.525, 3.731, 4.087], [2.501, 0.822, 8.134], [5.309, 4.056, 8.142], [0.377, 1.948, 6.471], [6.181, 1.792, 8.744], [5.64, 2.435, 0.307], [2.526, 8.947, 4.346], [2.998, 0.463, 5.784], [5.952, 8.408, 8.746], [9.428, 2.118, 4.43], [1.481, 6.268, 4.146], [0.336, 4.565, 0.205], [9.445, 3.491, 8.953], [3.251, 2.73, 9.716], [3.251, 8.405, 10.462], [4.851, 10.762, 3.584], [8.767, 1.854, 1.617], [6.567, 8.638, 2.919], [5.263, 10.684, 7.571], [6.972, 4.48, 10.077], [7.611, 0.226, 3.734], [1.08, 7.186, 0.443], [7.994, 6.994, 0.758], [10.586, 0.099, 2.885], [0.631, 10.766, 5.137], [4.229, 2.778, 3.149], [3.711, 7.421, 2.218], [10.732, 7.476, 6.372]], "Ta": [[1.832, 4.803, 5.835], [6.244, 0.74, 10.574], [1.155, 0.29, 6.841], [10.495, 6.743, 4.51], [10.446, 8.255, 8.048], [0.986, 9.94, 3.329], [5.466, 4.312, 3.326], [6.822, 7.546, 4.805], [2.996, 6.72, 0.385], [7.173, 10.254, 7.456], [7.387, 3.219, 1.081], [4.38, 9.295, 9.124], [7.49, 3.245, 8.789], [0.957, 4.533, 2.346], [3.224, 7.153, 3.999], [0.896, 9.128, 10.81], [3.887, 1.193, 4.12], [6.268, 7.196, 1.435]]}}, "structure_relaxed_by_dft": {"cubic_cell_side_angstrom": 10.981, "positions_angstrom": {"Al": [[2.243, 1.216, 9.757], [8.95, 0.975, 3.084], [6.385, 10.323, 2.802]], "Lu": [[1.477, 4.054, 9.394], [10.093, 2.62, 0.091], [9.927, 6.185, 0.325], [0.46, 1.804, 4.113], [4.781, 4.232, 10.269], [4.296, 1.965, 7.459], [4.292, 9.673, 5.761], [7.251, 2.163, 5.125], [7.789, 8.391, 9.978], [4.883, 5.282, 6.445], [9.972, 3.486, 6.813]], "O": [[6.043, 8.602, 0.345], [8.821, 4.337, 0.824], [7.287, 10.484, 9.425], [10.47, 5.709, 2.56], [8.597, 7.072, 4.365], [2.166, 0.629, 3.218], [4.914, 6.359, 0.135], [7.843, 3.431, 6.844], [3.176, 9.066, 7.512], [1.471, 9.366, 1.569], [8.516, 8.902, 7.824], [6.918, 3.012, 3.0], [2.814, 6.306, 6.15], [7.889, 2.046, 10.371], [4.475, 10.973, 10.023], [3.901, 5.25, 4.146], [2.639, 5.005, 1.525], [6.616, 9.259, 5.743], [6.686, 6.457, 6.284], [3.195, 3.614, 6.352], [10.972, 10.035, 7.711], [1.649, 10.645, 10.285], [0.919, 7.987, 8.987], [10.016, 9.026, 10.692], [10.906, 8.318, 3.629], [5.177, 1.513, 5.435], [0.746, 2.1, 9.858], [6.507, 0.016, 1.192], [7.931, 0.671, 6.695], [9.435, 6.902, 9.196], [0.872, 4.536, 7.415], [5.999, 4.037, 5.092], [10.641, 4.912, 5.268], [0.327, 2.764, 2.068], [6.232, 6.206, 3.397], [5.991, 4.733, 1.489], [4.723, 7.674, 5.009], [2.953, 5.51, 9.859], [1.601, 3.657, 4.052], [2.526, 0.786, 8.078], [5.366, 4.064, 8.114], [0.405, 1.89, 6.466], [6.153, 1.769, 8.665], [5.587, 2.429, 0.343], [2.509, 8.894, 4.285], [2.94, 0.523, 5.698], [5.785, 8.324, 8.668], [9.363, 2.12, 4.429], [1.475, 6.164, 4.003], [0.368, 4.53, 0.228], [9.395, 3.46, 8.911], [3.264, 2.712, 9.615], [3.155, 8.37, 10.367], [4.776, 10.645, 3.524], [8.685, 1.843, 1.616], [6.523, 8.573, 2.934], [5.206, 10.631, 7.528], [6.948, 4.443, 10.092], [7.521, 0.259, 3.738], [1.08, 7.102, 0.498], [7.926, 6.943, 0.784], [10.474, 0.091, 2.861], [0.61, 10.632, 5.112], [4.205, 2.77, 3.076], [3.773, 7.33, 2.205], [10.648, 7.364, 6.272]], "Ta": [[1.82, 4.771, 5.751], [6.193, 0.75, 10.511], [1.16, 0.213, 6.822], [10.404, 6.654, 4.403], [10.337, 8.113, 7.957], [0.969, 9.869, 3.275], [5.405, 4.313, 3.334], [6.784, 7.511, 4.811], [3.004, 6.665, 0.376], [7.134, 10.226, 7.414], [7.345, 3.24, 1.084], [4.253, 9.285, 9.006], [7.417, 3.254, 8.725], [0.989, 4.498, 2.3], [3.194, 7.115, 3.995], [0.905, 9.0, 10.692], [3.836, 1.195, 4.03], [6.194, 7.147, 1.457]]}}, "run_times": ["melt and quench on the learned potential PET-MAD-S 1.6 (with VASP's single points, to correct its pressure), 6 runs (98 to 103 atoms): 8,822 to 11,092 s each on 4 vCPUs (AMD EPYC, Intel Xeon).", "r²SCAN+rVV10 relaxation in VASP, 6 runs (98 to 103 atoms): 1,680 to 8,669 s each on 16 vCPUs (AMD EPYC).", "r²SCAN response to a field in VASP, 4 runs (98 to 103 atoms): 2,398 to 3,427 s each on 16 vCPUs (AMD EPYC).", "r²SCAN+rVV10 force constants in VASP, 4 runs (98 to 103 atoms): 662 to 852 s each on 16 vCPUs (AMD EPYC, Intel Xeon).", "r²SCAN+rVV10 elastic constants in VASP, 6 runs (98 to 103 atoms): 1,209 to 1,712 s each on 16 vCPUs (AMD EPYC, Intel Xeon).", "HSE06 levels in VASP, 4 runs (98 to 103 atoms): 411 to 1,072 s each on 16 vCPUs (AMD EPYC).", "r²SCAN optical spectrum in VASP, 4 runs (98 to 103 atoms): 854 to 1,341 s each on 16 vCPUs (AMD EPYC)."]}